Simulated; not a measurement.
{"property": "XPS core-level shifts at a defect", "host": "bulk 2H-MoS₂", "formula": "MoS2", "space_group": "P6_3/mmc", "defect": "O on a site of S next to W on a site of Mo", "symbol": "O_S–W_Mo(0)", "charge": 0, "series": ["Core-level shifts of O in bulk 2H-MoS₂", "Core-level shifts of W in bulk 2H-MoS₂", "Core-level shifts of the host's atoms around a guest on a site of S next to W on a site of Mo in bulk 2H-MoS₂"], "method": "Every value is calculated by DFT, and not measured, in the plane-wave PAW program VASP 6.6.1. The cell has 120 sites, on the measured lattice (Physical Review B 65, 0921051, 2002), with one mean-value k-point, a cutoff of 410 eV and the PAW files Mo_sv, O, S_GW and W_sv. The start is the lowest state of this charge in an earlier search of many sites, shapes and spins, in r²SCAN and HSE06. Its relaxation is in the meta-GGA r²SCAN, as a closed shell. That state's bonds, charges and core levels are used to choose at most three atoms, within 5.5 Å of the defect. On that structure, r²SCAN, the screened hybrid HSE06 and the GGA PBEsol give each one's binding energy as the difference of two total energies (ΔSCF), without and with a whole core hole. Its electron leaves the cell, the valence electrons relax, and the atoms and the other core electrons are held. The hole has no spin, and there is no spin–orbit coupling. Such an energy holds a constant of the PAW file, so only its shift is given, from a reference in the same supercell. Our own code aligns each cell with the perfect one by its far atoms' core levels, and takes out the potential of a charged defect's images, as Kumagai and Oba's point charges (Phys. Rev. B 89, 195205) in the crystal's calculated static permittivity. Bader charges are from critic2, with the smooth valence density summed in the whole density's basins, so they can differ from all-electron ones. The warm-ups start from neutral atoms' density, which in a charged cell draws a harmless warning from VASP's mixer (BRMIX).", "definitions": "A positive shift is to a higher binding energy. It's that between two peaks of one sample, with one Fermi level, in the limit of few defects. A defect that moves the Fermi level also moves all the peaks together, which isn't counted. A charged defect's own potential is counted, with no screening by free carriers or by a nearby defect of the other sign. The initial-state part is from the Kohn–Sham core level in the ground state, and the screening part is the rest, which is negative where the electrons screen the hole better than at the reference. The final state is the one that an SCF with a closed shell reached, and there are no satellites, widths or intensities. Few atoms lie beside a dilute defect, so a shift doesn't show that its peak could be seen. A small v is a vacancy.", "lab_check": "This method missed its lab check, whose mark was a mean miss of 25%. On 36 shifts of a host's atom with one or two known bonds changed, r²SCAN's mean miss was 0.63 eV, or 56% of the measured shifts' mean size (59% in HSE06 and 52% in PBEsol). Of the 34 that were measured at 0.3 eV or more, it gave 33 the right sign and 1 almost no shift, but it gave the smaller shift of Si–H in silicon the wrong sign. All are lines of O, C, Si, Ge or As, so no metal's line was checked, and none was measured at a lone defect in a bulk crystal. They are of the same bond at a surface, at an interface or in a film, where its strain, screening and charge differ. Our shift was too large in 13 of the 14 where our defect was charged (mostly O–H), and too small in 15 of the 22 where it was neutral. On 6 shifts between two forms of a guest, mostly in heavily doped or implanted samples, r²SCAN's mean miss was 2.55 eV (89%), with every sign right. Most of that miss is from two shifts in SiO₂ between forms of opposite charge, which it made about 2.5 times too large.", "known_error": "In our tests in r²SCAN, a cell about twice as large moved 35 shifts at 16 charged defects by a mean 0.02 eV (1.5% of their mean size) and at most 0.08, and 12 shifts at 6 neutral ones by a mean 0.04 eV (6%) and at most 0.15, at a deep defect in silicon. A cutoff of 600 eV with harder PAW files for the light elements moved 20 shifts by a mean 0.01 eV (0.7%). Like atoms' core levels in the perfect cells differ by up to 0.04 eV, and mostly by under 0.01, so a shift of under 0.1 eV means little. Searching 61 defects again, with three times the random moves, found a lower state at 7 of their 183 stable charges (4%).", "notes": ["In our test on one pair of gas molecules, the frozen core of this PAW file for Mo made the Mo 3d shift 7% larger than all-electron ΔSCF's in PySCF."], "lines": [{"line": "O 1s", "atom": "O1", "which": "the defect's own O", "neighbours_in_r²SCAN": "1 W at 2.05 Å and 2 Mo at 2.08 Å", "Bader_charge_in_r²SCAN_e": -1.05, "against": "the line of O_S(0) in the same crystal", "shift_eV": {"r²SCAN": 0.12, "HSE06": 0.13, "PBEsol": 0.11}, "agreement_between_methods": "The three methods agree on the sign. They span 0.02 eV, or 17% of their mean size.", "parts_in_r²SCAN_eV": {"initial_state": 0.05, "screening": 0.07}, "alignment_and_images_included_in_r²SCAN_eV": 0.0, "reference_sites_in_r²SCAN": [{"neighbours": "3 Mo at 2.06 to 2.07 Å", "Bader_charge_e": -1.03}]}, {"line": "W 4f", "atom": "W2", "which": "the defect's own W", "neighbours_in_r²SCAN": "1 O at 2.05 Å and 5 S at 2.39 to 2.41 Å", "Bader_charge_in_r²SCAN_e": 1.56, "against": "the line of W_Mo(0) in the same crystal", "shift_eV": {"r²SCAN": 0.26, "HSE06": 0.28, "PBEsol": 0.24}, "agreement_between_methods": "The three methods agree on the sign. They span 0.04 eV, or 15% of their mean size.", "parts_in_r²SCAN_eV": {"initial_state": 0.26, "screening": 0.0}, "alignment_and_images_included_in_r²SCAN_eV": -0.06, "reference_sites_in_r²SCAN": [{"neighbours": "6 S at 2.40 Å", "Bader_charge_e": 1.41}]}, {"line": "Mo 3d", "atom": "Mo4", "which": "the Mo whose bonds the defect changes most, or one of several such, which is on or near a site of its own, 2.1 Å from the nearest part of the defect", "neighbours_in_r²SCAN": "1 O at 2.08 Å and 5 S at 2.39 to 2.41 Å", "Bader_charge_in_r²SCAN_e": 1.38, "against": "the line of Mo in the perfect crystal", "shift_eV": {"r²SCAN": 0.22, "HSE06": 0.23, "PBEsol": 0.21}, "agreement_between_methods": "The three methods agree on the sign. They span 0.02 eV, or 9% of their mean size.", "parts_in_r²SCAN_eV": {"initial_state": 0.23, "screening": -0.01}, "alignment_and_images_included_in_r²SCAN_eV": -0.07, "reference_sites_in_r²SCAN": [{"neighbours": "6 S at 2.40 Å", "Bader_charge_e": 1.26}]}], "structure_in_r²SCAN": {"shape": "One O lies 0.50 Å from a 3-fold site of S, with 1 W at 2.05 Å and 2 Mo at 2.08 Å. One W lies on a 6-fold site of Mo, with 1 O at 2.05 Å, 5 S at 2.39 to 2.41 Å and 2 Mo at 3.04 to 3.05 Å. Those two atoms are 2.05 Å apart.", "largest_force_eV_per_Å": 0.02, "triplet_above_the_closed_shell_at_this_structure_and_k_point_eV": 1.27, "nearest_and_most_shifted_atoms": {"columns": "atom, x, y and z (Å from the defect's middle), Bader charge (e), and initial-state shift (eV; Mo 3d, O 1s, S 2p and W 4f) from its own site in the perfect crystal, or for one of the defect's own atoms from its reference", "rows": ["O1 -0.751 -0.434 -0.545 -1.05 +0.05", "W2 0.751 0.434 0.545 +1.56 +0.26", "Mo3 -0.766 -2.204 0.547 +1.38 +0.23", "Mo4 -2.294 0.441 0.545 +1.38 +0.23", "S5 0.820 2.283 2.062 -0.65 +0.05", "S6 2.389 -0.428 2.063 -0.65 +0.05", "S7 -0.769 -0.441 2.189 -0.63 -0.02", "S8 0.783 2.239 -1.044 -0.65 -0.01", "S9 2.335 -0.441 -1.042 -0.65 -0.01", "S10 0.781 -3.143 -1.041 -0.63 -0.03", "S11 -2.333 2.248 -1.044 -0.63 -0.02", "Mo12 2.382 -2.270 0.512 +1.25 +0.00", "Mo13 -0.778 3.198 0.509 +1.25 +0.00", "S14 -2.320 -3.135 -1.041 -0.63 -0.03", "S15 -3.879 -0.439 -1.043 -0.63 -0.03", "Mo16 2.396 3.200 0.491 +1.25 +0.00", "S17 0.797 -3.190 2.066 -0.63 +0.05", "S18 -2.367 2.288 2.063 -0.62 +0.06", "S19 -2.338 -3.183 2.064 -0.63 +0.05", "S20 -3.931 -0.427 2.062 -0.63 +0.05"]}, "references": {"O_S(0)": "One O lies 0.50 Å from a 3-fold site of S, with 3 Mo at 2.06 to 2.07 Å.", "W_Mo(0)": "One W lies on a 6-fold site of Mo, with 6 S at 2.40 Å."}, "primitive_cell_Å": ["3.1690 0.0000 0.0000", "-1.5845 2.7444 0.0000", "0.0000 0.0000 12.3240"], "supercell_matrix": [[4, 0, 0], [0, -1, -1], [3, 5, 0]], "nearest_image_Å": 12.7}, "run_times": ["r²SCAN relaxation in VASP, with core levels and a triplet's single point, 3 runs (120 atoms): 578 to 701 s each on 16 vCPUs (AMD EPYC).", "r²SCAN relaxation of the perfect cell in VASP, with core levels (120 atoms): 295 s on 16 vCPUs (AMD EPYC).", "r²SCAN single point in VASP, and its Bader charges in critic2, 4 runs (120 atoms): 214 to 639 s each on 16 vCPUs (AMD EPYC, Intel Xeon).", "r²SCAN single points without a core hole and with each, in VASP, from a semilocal warm-up, 5 runs (120 atoms): 475 to 1,543 s each on 16 vCPUs (AMD EPYC, Intel Xeon).", "HSE06 single point without a core hole, in VASP, from a semilocal warm-up, 4 runs (120 atoms): 1,070 to 1,691 s each on 16 vCPUs (AMD EPYC).", "HSE06 single point with a core hole, in VASP, from a semilocal warm-up, 7 runs (120 atoms): 1,043 to 1,817 s each on 16 vCPUs (AMD EPYC, Intel Xeon).", "PBEsol single points without a core hole and with each, in VASP, from a semilocal warm-up, 5 runs (120 atoms): 191 to 818 s each on 16 vCPUs (AMD EPYC, Intel Xeon).", "PBEsol single point without a core hole, in VASP, from a semilocal warm-up (120 atoms): 118 s on 16 vCPUs (AMD EPYC)."]}